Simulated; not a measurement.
{"formula": "Zn2Sn2Sb3As", "space_group": "C2", "property": "Seebeck coefficient against doping and temperature", "of": {"carriers": "electrons"}, "method": {"name": "Boltzmann equation at a constant relaxation time, on HSE06's bands with spin–orbit coupling, as our own script fitted them to its levels and r²SCAN's", "program": "The DFT code and BoltzTraP2 26.3.1", "known_error": "In our tests on five undoped semimetals at 300 K, it had the wrong sign in two, and missed the measured coefficients by 8 to 79 μV/K, while it gave another, Fe₂VAl, a false gap of about 1 eV. In later tests with the DFT code on ScAs and WSi₂, whose bands overlap by over 1 eV, it had the right signs, and missed their small coefficients by up to 7 μV/K. In our tests on 16 doped crystals with gaps under 1 eV in r²SCAN, it missed 66 measured coefficients by 20 μV/K in the median, and nine in ten by under 70."}, "notes": ["BoltzTraP2 interpolated the bands from 301 k-points that symmetry leaves distinct, and misses further points near the edges by about 5 meV.", "The undoped values hang on the gap, and the coefficient above all on the assumption that electrons and holes have the same relaxation time. At 300 K they hold only for a perfect crystal, since a real one's defects can outnumber so few carriers.", "Each mass is that of one parabolic band with as many electrons and the same conductivity or Seebeck coefficient. Those are of the electrons alone, and count the undoped crystal's own among them.", "The values without an axis are for grains of all orientations side by side. In so low a symmetry the axes are the conductivity's principal ones, which are found anew at each doping and temperature.", "While one sign of carrier conducts, the coefficient depends on how the relaxation time changes with energy, and not on its length. The second set of values has scattering in proportion to the density of states, which in doped crystals missed measurements by more, nearly always falling short, and sometimes had the wrong sign.", "Doping only moves the Fermi level in the static crystal's bands, which is crude at 10²¹ per cm³. Phonon drag and polarons are left out, and whether the crystal can be so doped or so heated isn't calculated.", "The remaining notes are on the crystal's structure and ground state.", "With spin–orbit coupling a gap in r²SCAN+rVV10 is usually too narrow, so it needn't be nearer the real one than the gap without."], "caution": "Some of these results are doubtful; see the notes after them.", "values": {"net_doping_per_cm3": [1e+18, 1e+19, 1e+20, 1e+21], "seebeck_coefficient_microvolt_per_K": {"300 K": [-182, -121, -47, null], "600 K": [-344, -209, -98, null], "900 K": [-218, -274, -149, null]}, "seebeck_coefficient_with_scattering_by_density_of_states_microvolt_per_K": {"300 K": [-50, 37, -10, null], "600 K": [-174, -22, -17, null], "900 K": [-183, -90, -20, null]}, "seebeck_coefficient_by_axis_microvolt_per_K": {"best conducting": {"300 K": [-184, -121, -49, null], "600 K": [-342, -210, -100, null], "900 K": [-195, -275, -152, null]}, "second": {"300 K": [-180, -120, -48, null], "600 K": [-344, -209, -100, null], "900 K": [-229, -278, -154, null]}, "third": {"300 K": [-184, -121, -43, null], "600 K": [-346, -206, -90, null], "900 K": [-239, -269, -139, null]}}, "conductivity_over_relaxation_time_1e18_per_ohm_m_s": {"300 K": [0.42, 2.3, 15, null], "600 K": [0.26, 2.0, 14, null], "900 K": [0.49, 1.7, 13, null]}, "conductivity_over_relaxation_time_by_axis_1e18_per_ohm_m_s": {"best conducting": {"300 K": [0.48, 2.7, 18, null], "600 K": [0.3, 2.4, 17, null], "900 K": [0.6, 2.1, 16, null]}, "second": {"300 K": [0.43, 2.4, 15, null], "600 K": [0.27, 2.1, 15, null], "900 K": [0.5, 1.8, 14, null]}, "third": {"300 K": [0.33, 1.9, 12, null], "600 K": [0.21, 1.6, 11, null], "900 K": [0.37, 1.4, 9.8, null]}}, "undoped_seebeck_coefficient_microvolt_per_K": {"300 K": -377, "600 K": -198, "900 K": -137}, "undoped_seebeck_coefficient_with_scattering_by_density_of_states_microvolt_per_K": {"300 K": -587, "600 K": -290, "900 K": -192}, "undoped_seebeck_coefficient_by_axis_microvolt_per_K": {"best conducting": {"300 K": -251, "600 K": -141, "900 K": -107}, "second": {"300 K": -439, "600 K": -222, "900 K": -151}, "third": {"300 K": -515, "600 K": -265, "900 K": -168}}, "undoped_conductivity_over_relaxation_time_1e18_per_ohm_m_s": {"300 K": 0.0007, "600 K": 0.063, "900 K": 0.42}, "undoped_conductivity_over_relaxation_time_by_axis_1e18_per_ohm_m_s": {"best conducting": {"300 K": 0.00089, "600 K": 0.081, "900 K": 0.53}, "second": {"300 K": 0.0007, "600 K": 0.063, "900 K": 0.43}, "third": {"300 K": 0.00051, "600 K": 0.047, "900 K": 0.31}}, "undoped_carriers_of_each_sign_per_cm3": {"300 K": 1000000000000000.0, "600 K": 1.8e+17, "900 K": 1.6e+18}, "fermi_level_above_the_conduction_band_bottom_eV": {"300 K": [0.05, 0.14, 0.32, null], "600 K": [-0.04, 0.1, 0.3, null], "900 K": [-0.1, 0.03, 0.27, null]}, "conductivity_mass_in_electron_masses": {"300 K": [0.068, 0.12, 0.19, null], "600 K": [0.11, 0.14, 0.2, null], "900 K": [0.16, 0.17, 0.22, null]}, "seebeck_mass_in_electron_masses": {"300 K": [0.082, 0.21, 0.34, null], "600 K": [0.17, 0.24, 0.38, null], "900 K": [0.28, 0.3, 0.44, null]}, "highest_power_factor_over_relaxation_time_1e10_W_per_m_K2_s": {"300 K": 5.2, "600 K": 21, "900 K": 46}, "doping_at_that_power_factor_per_cm3": {"300 K": 3e+20, "600 K": 4e+20, "900 K": 5e+20}, "seebeck_coefficient_at_that_power_factor_microvolt_per_K": {"300 K": -37, "600 K": -72, "900 K": -100}, "with_a_coefficient_of_at_least_100_microvolt_per_K": {"highest_power_factor_over_relaxation_time_1e10_W_per_m_K2_s": {"300 K": 3.7, "600 K": 13}, "doping_at_that_power_factor_per_cm3": {"300 K": 2e+19, "600 K": 9e+19}, "seebeck_coefficient_at_that_power_factor_microvolt_per_K": {"300 K": -100, "600 K": -100}}, "gap_of_these_bands_eV": 0.35}, "structure": {"cell": {"a": 13.814, "b": 6.173, "c": 6.169, "beta": 116.41}, "sites": [["Zn", "4c", 0.1188, 0, 0.8542], ["Sn", "4c", 0.1221, 0.5256, 0.3826], ["Sb", "2a", 0, 0.2395, 0], ["Sb", "4c", 0.2496, 0.2633, 0.7794], ["As", "2b", 0, 0.7847, 0.5]], "relaxed_in": "r²SCAN+rVV10", "starting_structure": "a calculated one from the Open Quantum Materials Database"}, "ground_state": {"method": "r²SCAN+rVV10", "program": "dft", "energy_above_hull_meV_per_atom": 11, "magnetic_order": "none"}, "notes_on_the_results": {"notes": ["The bands are r²SCAN's, corrected by a fit to HSE06's own levels at 53 k-points. Near the edges the fit misses a point that is left out of it by about 18 meV, on average.", "The bands have a gap of 0.35 eV, against a gap of 0.03 eV in r²SCAN with spin–orbit coupling. HSE06 was made self-consistent on a thin k-mesh, which can widen a narrow gap by about 0.05 eV.", "Within 0.3 eV of their bottom, the conduction bands have minima at Γ (one valley) and at the zone-boundary point k = (0.5, 0.5, −0.5) (2 valleys, 0.11 eV higher). Here k is in the reciprocal axes of the conventional cell. Valleys with a barrier of under 15 meV between them count as one.", "The undoped crystal's own electrons and holes change the coefficient by 10 μV/K or more up to 10¹⁸ per cm³ at 600 K and up to 10¹⁹ at 900 K, and the second set's often at heavier doping and lower temperature too. Those values hang on the gap, and on giving electrons and holes the same relaxation time.", "A null Seebeck coefficient at one doping is where the Fermi level would lie over 0.5 eV beyond the gap, which wasn't calculated.", "The highest power factor is sought among the dopings of 10¹⁷ to 10²¹ per cm³ that give the coefficient the carriers' own sign, and leave the Fermi level within 0.5 eV of the gap. At 300, 600 and 900 K it is still rising at one of those limits. At 300 and 600 K its coefficient is under 100 μV/K in size, so the carriers' own conduction of heat would leave a poor thermoelectric.", "The remaining notes are on the crystal's structure and ground state.", "In r²SCAN+rVV10, a gap as narrow as this crystal's is often half the real one, or less."]}, "run_times": {"this_property": ["r²SCAN single point, 2 runs (8 atoms): 13 s (36 k-points) and 37 s (180 k-points) on 4 vCPUs (AMD EPYC).", "r²SCAN single point with band energies (8 atoms, 96 k-points, bands at 141 k-points): 21 s on 16 vCPUs (AMD EPYC).", "r²SCAN single point with band energies, 3 runs (8 atoms, 96 k-points, bands at 5 k-points): 19 to 20 s each on 4 vCPUs (AMD EPYC), summing to 58 s.", "r²SCAN+SOC single point with band energies, 6 runs (8 atoms, 75 k-points): from 17 s (bands at 6 k-points) to 62 s (bands at 128 k-points) on 16 vCPUs (AMD EPYC), summing to 3.8 min.", "Gaussian-process model of a hybrid's correction to the bands, 4 runs: 1 to 2 s each on 4 vCPUs (Intel Xeon), summing to 5 s.", "HSE06+SOC single point with band energies, 3 runs (8 atoms, 16 k-points, light settings): from 4.4 min (bands at 14 k-points) to 5.3 min (bands at 18 k-points) on 16 vCPUs (AMD EPYC), summing to 14 min.", "BoltzTraP2, band interpolation and Boltzmann transport (8 atoms, 14 bands, 301 irreducible k-points): 27 s on 4 vCPUs (Intel Xeon).", "BoltzTraP2, band interpolation and search for valleys (8 atoms, 14 bands, 301 irreducible k-points): 20 s on 4 vCPUs (Intel Xeon).", "Together these used 5.1 vCPU-hours."]}}